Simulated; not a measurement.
{"formula": "Ag2Cd3P10", "space_group": "R3m", "property": "point defect", "of": {"defect": "O on P's site", "site": ["P", "9b", 0.1773, 0.8227, 0.2408]}, "method": {"name": "HSE06 supercell at one k-point, with the atoms held where r²SCAN left them after a search in PBEsol, and corrected for its size", "program": "VASP 6.6.1, with our DFT code for the band gap and the permittivities, and pydefect 0.10.1 for the correction"}, "notes": ["Only the nearest neighbours are listed, so longer bonds may be left out.", "The remaining notes are on the crystal's structure and ground state.", "The gap in r²SCAN is typically 20 to 30% too narrow, by our tests."], "values": {"host_band_gap_eV": 1.53, "stable_charges": [1, -1], "transition_levels": [{"charges": "+1/-1", "above_valence_band_eV": 0.97, "below_conduction_band_eV": 0.56}]}, "structure": {"cell": {"a": 7.642, "c": 18.471}, "sites": [["Ag", "3a", 0, 0, 0], ["Ag", "3a", 0, 0, 0.4004], ["Cd", "9b", 0.1288, 0.8712, 0.8713], ["P", "3a", 0, 0, 0.5343], ["P", "9b", 0.1598, 0.8402, 0.7293], ["P", "9b", 0.1773, 0.8227, 0.2408], ["P", "9b", 0.1782, 0.8218, 0.3592]], "relaxed_in": "r²SCAN", "starting_structure": "a guess, made by putting other elements into another crystal's structure, and relaxing or resizing it with learned potentials"}, "ground_state": {"method": "r²SCAN", "program": "our DFT code", "energy_above_hull_meV_per_atom": 0, "magnetic_order": "none"}, "notes_on_the_results": {"notes": ["Charges from +1 to −1 were calculated, in a supercell of 60 atoms whose images lie 10.8 Å apart. There, at one mean-value k-point, away from Γ, VASP relaxed 13 defect structures with PBEsol, and then, with r²SCAN, the best at each charge that the defect held. A relaxation stops, often at its first step in the second functional, once it is predicted to gain under 4 meV more in the first or 8 meV in the second, and that gain is counted. One that runs out of steps may have up to 50 meV left. The size correction (after Kumagai and Oba) uses a static permittivity of 12.7 to 12.9 by axis. Of three sites it is on the one that is lowest at a charge of +1, by 1.48 and 1.49 eV in PBEsol. Its other charges were started only there, and on another site its levels may differ. Of the four sites that P has, only three were calculated.", "VASP then ran HSE06 on three of the defect's structures and on the perfect cell, with the atoms held. Those are the states that were stable in r²SCAN or might become so, and the hybrid hasn't tested any other charge. The valence-band top is the perfect cell's highest level, moved by r²SCAN's step from its k-point to the true top, and the gap of 1.5 eV is HSE06's by our DFT code.", "As the Fermi level rises through the gap, the defect's charge goes from +1 to −1. (+1/−1) lies 0.97 eV above the valence-band top and 0.56 eV below the conduction-band bottom. It takes more than one electron at once (negative U), and there the charge 0 lies 0.15 eV higher.", "Counting from the valence-band top, the study from r²SCAN's energies, in the same gap, has (+1/−1) at 0.81 eV.", "At a charge of +1, it has 2 P at 1.71 Å, where P had 2 P at 2.19 Å and 2 Cd at 2.63 Å (of which 2 Cd are now 3.18 to 3.23 Å away), and lies 0.6 Å off the site. At a charge of −1, it has 1 P at 1.59 Å and 2 Cd at 2.44 to 2.54 Å, where P had 2 P at 2.19 Å and 2 Cd at 2.63 Å (of which 1 P is now 2.93 Å away), and lies 0.9 Å off the site."], "on_the_method": {"known_error": "Twenty donors' levels were 0.13 eV from measured ones on average, but the eight deeper than 0.1 eV were 0.3 off and the worst 1.2."}}, "run_times": {"this_property": ["Our DFT code, r²SCAN single point (15 atoms, 3×3×3 k-mesh): 4 s on 4 vCPUs (AMD EPYC).", "Our DFT code, HSE06 single point with band energies (15 atoms, 4×4×4 k-mesh, bands at 1 k-point): 99 s on 16 vCPUs (Intel Xeon).", "Our DFT code, r²SCAN single point with band energies (15 atoms, 4×4×4 k-mesh, bands at 4 k-points): 8 s on 4 vCPUs (AMD EPYC).", "Our DFT code, r²SCAN DFPT Γ-point phonons, permittivity and Born charges with their ground state (15 atoms, 4×4×4 k-mesh, further k-points of its own for the field's response): 64 s on 16 vCPUs (Intel Xeon).", "pydefect, finite-size charge corrections, 14 runs: 2 to 3 s each on 4 vCPUs, summing to 31 s.", "Its runs, timed or not, include those on the perfect crystal, and the semilocal search for the defect's structures."]}}